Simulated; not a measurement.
{"material": "ScIr on Ge(001)", "family": "metallic compounds on silicon and germanium", "design": {"semiconductor": "Ge", "face": "(001)", "contact": "ScIr"}, "name": "ScIr on Ge(001)", "semiconductor": "Ge", "semiconductor_face": "(001)", "contact": "ScIr", "contact_structure": "relaxed from COD 1537629", "contact_space_group": "Pm-3m", "spin": "none, so any magnetic order is left out", "terminating_element": null, "segregated_element": null, "method": "Periodic cells of alternating semiconductor and contact, each with two interfaces and its own orientation of the contact, which takes the strain. The learned potential PET-MAD chose each cell's endings and arrangement. Our DFT code then relaxed all but the semiconductor's middle in r²SCAN (PAW, 480 eV). A barrier joins r²SCAN's Fermi level to the bulk's HSE06 band edges through the electrostatic potential in that middle, with spin–orbit coupling in the valence edge. It and the interface energy are means of the cell's two interfaces. The interface energy is against the bulk semiconductor and the strained contact, whose strain energy is the learned potential's, at the chemical potentials given, which are in the middle of any range that is left free, and against the pure element for any added atoms. That with no reservoir has each cell at the potentials that favour it least, of those that the two crystals allow. A relaxation has settled once its forces are under 0.12 eV/Å and the next step promises under 0.03 eV, or once they are under 0.35 eV/Å and two steps have gained under 0.03 eV.", "check_against_measurements": {"summary": "This method failed its comparison with measurements on such contacts. Against published barriers of 12 compound contacts on Si and Ge, half of them sputtered nitrides and most with one reading, it was 0.30 eV off (root mean square). The difference between two contacts was 0.36 eV off, which is worse than the 0.26 eV of predicting none, and had the right sign in only 7 of 18 pairs that differ by 0.2 eV or more. Three of the nitrides, including the worst miss, had an amorphous layer at the interface, which the calculation lacks, but it fails without them too. SiGe and interface energies are unchecked. So these values are this method's, and aren't known to be a real contact's.", "properties": {}}, "known_limit": "In the comparison with measurements, six of the seven contacts on Ge whose electron barriers were calculated under 0.35 eV measure 0.49 to 0.60 eV. So a low calculated electron barrier on Ge, or a high one for holes, is probably not a real contact's.", "notes": ["every interface is clean and at 0 K; the search lets the outer 3 to 4 Å of each crystal mix, which for a reactive metal can take up most or all of the contact, as that may be only 11 Å thick", "the search is short and can miss the lowest arrangement, and the barriers have no image lowering or band bending", "the k-mesh is shifted to leave out the zone's centre, so states at a band's very edge aren't sampled; a negative barrier means that the Fermi level lies in the band, and its size is rough", "VASP supplied the band edges' small steps from the k-mesh to the true extrema, and the spin–orbit shift"], "caution": "Some of these results are doubtful; see the notes after them.", "electron_barrier_eV": 0.25, "hole_barrier_eV": 0.4, "hse06_band_gap_eV": 0.65, "interface_energy_J_per_m2": 0.62, "interface_energy_with_no_reservoir_J_per_m2": 1.76, "values_are": "means over the cells", "cells_without_a_result": 0, "barrier_standard_error_eV": 0.1, "barrier_standard_error_is": "from the 0.14 eV by which such a contact's cells usually scatter", "chemical_potentials_against_the_elements_eV": {"Ge": 0.0, "Sc": -1.14, "Ir": -1.14}, "cells": [{"contact_face": "(100)", "contact_strains_percent": [-1.2, -1.2], "area_angstrom2": 80.5, "formula": "Ge87Ir32Sc41", "electron_barrier_eV": 0.33, "hole_barrier_eV": 0.32, "interface_energy_J_per_m2": 0.74, "rough_electron_barriers_at_the_semiconductors_upper_and_lower_faces_from_the_field_in_its_middle_eV": [0.25, 0.4], "k_mesh": [4, 4, 1], "largest_force_eV_per_angstrom": 0.088, "relaxation_settled": true, "thickest_mixed_layer_angstrom": 2.8, "contact_atoms": 73, "contact_atoms_over_3.6_angstrom_from_the_semiconductors": 45, "structure_from_the_learned_potential": {"lattice_angstrom": [[4.013, 8.027, 0.0], [-8.027, 4.013, 0.0], [3.346, -1.29, 40.013]], "species": ["Sc", "Sc", "Sc", "Sc", "Sc", "Sc", "Sc", "Sc", "Ir", "Ir", "Ir", "Ir", "Ir", "Ir", "Ir", "Ir", "Sc", "Sc", "Sc", "Sc", "Sc", "Sc", "Sc", "Sc", "Ge", "Ge", "Ge", "Ge", "Ge", "Ge", "Ge", "Ge", "Sc", "Ge", "Ge", "Ge", "Ge", "Ge", "Ge", "Ge", "Ge", "Ge", "Ge", "Ge", "Ge", "Ge", "Ge", "Ge", "Ge", "Ge", "Ge", "Ge", "Ge", "Ge", "Ge", "Ge", "Ge", "Ge", "Ge", "Ge", "Ge", "Ge", "Ge", "Ge", "Ge", "Ge", "Ge", "Ge", "Ge", "Ge", "Ge", "Ge", "Ge", "Ge", "Ge", "Ge", "Ge", "Ge", "Ge", "Ge", "Ge", "Ge", "Ge", "Ge", "Ge", "Ge", "Ge", "Ge", "Ge", "Ge", "Ge", "Ge", "Ge", "Ge", "Ge", "Ge", "Ge", "Ge", "Ge", "Ge", "Ge", "Ge", "Ge", "Ge", "Ge", "Ge", "Ge", "Sc", "Ge", "Ge", "Ge", "Ge", "Sc", "Sc", "Sc", "Sc", "Sc", "Sc", "Sc", "Ge", "Ir", "Ir", "Ir", "Ir", "Ir", "Ir", "Ir", "Ir", "Sc", "Sc", "Sc", "Sc", "Sc", "Sc", "Sc", "Sc", "Ir", "Ir", "Ir", "Ir", "Ir", "Ir", "Ir", "Ir", "Sc", "Sc", "Sc", "Sc", "Sc", "Sc", "Sc", "Sc", "Ir", "Ir", "Ir", "Ir", "Ir", "Ir", "Ir", "Ir"], "cartesian_positions_angstrom": [[-4.11, 6.341, -17.435], [-0.098, 4.335, -17.44], [-7.13, 5.326, -17.432], [-1.104, 7.363, -17.42], [-5.11, 9.344, -17.41], [1.906, 8.351, -17.411], [-3.114, 3.326, -17.409], [-2.114, 10.342, -17.388], [-2.056, 5.308, -15.781], [0.913, 6.341, -15.766], [-6.157, 7.376, -15.747], [-1.133, 2.35, -15.754], [-5.125, 4.258, -15.716], [-0.072, 9.38, -15.695], [-4.145, 11.323, -15.684], [-3.109, 8.4, -15.649], [-4.074, 6.264, -14.298], [-7.17, 5.344, -14.245], [-1.01, 7.404, -14.162], [1.926, 8.339, -14.065], [-0.129, 4.405, -14.06], [-5.225, 9.32, -14.039], [-3.048, 3.323, -13.96], [-2.133, 10.378, -13.962], [-3.143, 8.071, -12.592], [-5.125, 4.521, -12.485], [-0.864, 2.32, -12.269], [-6.03, 7.085, -12.283], [-1.98, 5.661, -12.101], [0.584, 6.602, -11.987], [0.051, 9.452, -11.732], [-3.977, 10.1, -11.478], [-7.323, 4.57, -10.884], [-2.073, 1.974, -10.099], [-1.861, 9.942, -10.091], [2.022, 6.018, -10.043], [-5.26, 6.16, -9.912], [-2.715, 5.992, -9.793], [2.077, 8.026, -8.599], [-2.093, 3.947, -8.574], [-5.904, 3.978, -8.538], [-2.053, 8.028, -8.535], [2.044, 4.052, -8.521], [0.026, 7.996, -7.181], [-0.031, 4.008, -7.183], [-7.977, 4.034, -7.137], [-4.012, 8.118, -7.048], [-3.983, 3.96, -7.028], [-0.005, 9.963, -5.669], [-4.014, 6.042, -5.681], [-4.005, 10.096, -5.648], [0.004, 2.028, -5.704], [0.002, 6.005, -5.715], [2.007, 6.02, -4.257], [-2.007, 2.007, -4.257], [-2.007, 6.02, -4.257], [-2.007, 10.033, -4.257], [-6.02, 6.02, -4.257], [2.007, 8.027, -2.838], [-2.007, 4.013, -2.838], [-2.007, 8.027, -2.838], [-6.02, 4.013, -2.838], [-6.02, 8.027, -2.838], [-4.013, 8.027, -1.419], [0.0, 0.0, -1.419], [0.0, 4.013, -1.419], [0.0, 8.027, -1.419], [-4.013, 4.013, -1.419], [-4.013, 10.033, 0.0], [0.0, 2.007, 0.0], [0.0, 6.02, 0.0], [0.0, 10.033, 0.0], [-4.013, 6.02, 0.0], [-2.007, 6.02, 1.419], [-2.007, 10.033, 1.419], [-6.02, 6.02, 1.419], [2.007, 6.02, 1.419], [-2.007, 2.007, 1.419], [-2.007, 8.027, 2.838], [-6.02, 4.013, 2.838], [-6.02, 8.027, 2.838], [2.007, 8.027, 2.838], [-2.007, 4.013, 2.838], [0.0, 4.013, 4.257], [0.0, 8.027, 4.257], [-4.013, 4.013, 4.257], [-4.013, 8.027, 4.257], [0.0, 0.0, 4.257], [0.017, 6.004, 5.728], [-0.088, 10.041, 5.646], [-3.948, 6.008, 5.693], [-4.009, 10.034, 5.719], [-0.013, 2.02, 5.651], [-2.082, 2.022, 6.983], [-6.012, 6.016, 7.026], [-2.024, 10.114, 7.176], [-1.96, 5.974, 7.199], [2.027, 6.016, 7.191], [-1.858, 8.057, 8.53], [-2.194, 3.86, 8.548], [1.964, 8.186, 8.557], [-5.765, 7.894, 8.562], [-6.276, 4.17, 8.578], [-4.24, 4.142, 9.895], [-3.698, 8.252, 10.102], [-0.013, 7.84, 10.149], [-0.131, 0.383, 10.214], [2.216, 6.096, 10.284], [-1.221, 2.855, 10.58], [1.102, 3.709, 10.738], [-2.884, 6.003, 11.101], [-0.764, 10.067, 11.203], [-3.08, 10.982, 12.538], [-0.526, 5.135, 12.545], [1.376, 8.883, 12.615], [-4.931, 7.23, 12.667], [-1.807, 8.042, 12.719], [0.259, 2.015, 12.746], [-3.712, 4.019, 12.768], [2.232, 6.079, 13.09], [-0.762, 10.036, 14.196], [-2.775, 6.072, 14.236], [-5.806, 5.034, 14.271], [-1.724, 3.032, 14.32], [0.221, 7.071, 14.341], [-3.782, 9.07, 14.351], [3.255, 8.068, 14.404], [1.21, 4.072, 14.427], [-3.776, 4.039, 15.974], [-2.734, 11.068, 15.986], [1.218, 9.095, 16.0], [-0.807, 5.056, 16.0], [-4.773, 7.026, 16.003], [-1.773, 8.064, 16.014], [0.241, 2.041, 16.055], [2.236, 6.059, 16.079], [-1.784, 3.05, 17.669], [3.248, 8.063, 17.665], [-5.769, 5.038, 17.655], [-0.765, 10.073, 17.665], [0.226, 7.065, 17.662], [1.236, 4.048, 17.671], [-3.771, 9.061, 17.656], [-2.781, 6.047, 17.659], [1.238, 9.064, 19.307], [2.243, 6.055, 19.31], [-2.774, 11.068, 19.3], [-1.774, 8.059, 19.306], [-0.771, 5.049, 19.3], [0.235, 2.04, 19.312], [-4.78, 7.056, 19.298], [-3.777, 4.044, 19.303], [-1.774, 3.04, 20.96], [3.242, 8.065, 20.948], [-5.784, 5.046, 20.937], [-0.765, 10.06, 20.96], [0.234, 7.058, 20.945], [1.236, 4.052, 20.943], [-3.773, 9.068, 20.94], [-2.769, 6.048, 20.95]]}, "structure_relaxed_in_r2scan": {"lattice_angstrom": [[4.013, 8.027, 0.0], [-8.027, 4.013, 0.0], [3.341, -1.288, 40.062]], "species": ["Sc", "Sc", "Sc", "Sc", "Sc", "Sc", "Sc", "Sc", "Ir", "Ir", "Ir", "Ir", "Ir", "Ir", "Ir", "Ir", "Sc", "Sc", "Sc", "Sc", "Sc", "Sc", "Sc", "Sc", "Ge", "Ge", "Ge", "Ge", "Ge", "Ge", "Ge", "Ge", "Sc", "Ge", "Ge", "Ge", "Ge", "Ge", "Ge", "Ge", "Ge", "Ge", "Ge", "Ge", "Ge", "Ge", "Ge", "Ge", "Ge", "Ge", "Ge", "Ge", "Ge", "Ge", "Ge", "Ge", "Ge", "Ge", "Ge", "Ge", "Ge", "Ge", "Ge", "Ge", "Ge", "Ge", "Ge", "Ge", "Ge", "Ge", "Ge", "Ge", "Ge", "Ge", "Ge", "Ge", "Ge", "Ge", "Ge", "Ge", "Ge", "Ge", "Ge", "Ge", "Ge", "Ge", "Ge", "Ge", "Ge", "Ge", "Ge", "Ge", "Ge", "Ge", "Ge", "Ge", "Ge", "Ge", "Ge", "Ge", "Ge", "Ge", "Ge", "Ge", "Ge", "Ge", "Ge", "Sc", "Ge", "Ge", "Ge", "Ge", "Sc", "Sc", "Sc", "Sc", "Sc", "Sc", "Sc", "Ge", "Ir", "Ir", "Ir", "Ir", "Ir", "Ir", "Ir", "Ir", "Sc", "Sc", "Sc", "Sc", "Sc", "Sc", "Sc", "Sc", "Ir", "Ir", "Ir", "Ir", "Ir", "Ir", "Ir", "Ir", "Sc", "Sc", "Sc", "Sc", "Sc", "Sc", "Sc", "Sc", "Ir", "Ir", "Ir", "Ir", "Ir", "Ir", "Ir", "Ir"], "cartesian_positions_angstrom": [[-4.11, 6.335, -17.427], [-0.104, 4.334, -17.426], [-7.13, 5.327, -17.43], [-1.101, 7.352, -17.42], [-5.121, 9.343, -17.41], [1.908, 8.345, -17.415], [-3.106, 3.326, -17.405], [-2.107, 10.346, -17.391], [-2.072, 5.306, -15.747], [0.917, 6.331, -15.755], [-6.146, 7.366, -15.752], [-1.114, 2.34, -15.738], [-5.117, 4.287, -15.732], [-0.075, 9.375, -15.712], [-4.138, 11.317, -15.693], [-3.123, 8.37, -15.705], [-4.096, 6.276, -14.23], [-7.162, 5.328, -14.209], [-1.002, 7.422, -14.156], [1.929, 8.337, -14.063], [-0.125, 4.393, -14.04], [-5.22, 9.309, -14.002], [-3.057, 3.328, -13.939], [-2.098, 10.368, -13.993], [-3.068, 8.103, -12.566], [-5.137, 4.507, -12.388], [-0.911, 2.28, -12.281], [-6.108, 7.058, -12.189], [-1.96, 5.673, -12.1], [0.645, 6.543, -11.999], [0.012, 9.439, -11.746], [-3.99, 10.04, -11.428], [-7.397, 4.521, -10.873], [-2.098, 1.992, -10.091], [-1.864, 9.966, -10.083], [2.008, 6.011, -9.995], [-5.229, 6.13, -9.919], [-2.682, 6.021, -9.789], [2.069, 8.038, -8.58], [-2.074, 3.963, -8.565], [-5.918, 3.997, -8.534], [-2.05, 8.054, -8.518], [2.043, 4.021, -8.506], [0.017, 8.008, -7.158], [-0.023, 4.007, -7.162], [-7.986, 4.044, -7.122], [-4.013, 8.11, -7.043], [-3.982, 3.975, -7.04], [-0.01, 9.982, -5.67], [-4.016, 6.042, -5.682], [-4.005, 10.089, -5.649], [0.001, 2.028, -5.693], [0.004, 6.01, -5.708], [2.007, 6.02, -4.257], [-2.007, 2.007, -4.257], [-2.007, 6.02, -4.257], [-2.007, 10.033, -4.257], [-6.02, 6.02, -4.257], [2.007, 8.027, -2.838], [-2.007, 4.013, -2.838], [-2.007, 8.027, -2.838], [-6.02, 4.013, -2.838], [-6.02, 8.027, -2.838], [-4.013, 8.027, -1.419], [0.0, 0.0, -1.419], [0.0, 4.013, -1.419], [0.0, 8.027, -1.419], [-4.013, 4.013, -1.419], [-4.013, 10.033, 0.0], [0.0, 2.007, 0.0], [0.0, 6.02, 0.0], [0.0, 10.033, 0.0], [-4.013, 6.02, 0.0], [-2.007, 6.02, 1.419], [-2.007, 10.033, 1.419], [-6.02, 6.02, 1.419], [2.007, 6.02, 1.419], [-2.007, 2.007, 1.419], [-2.007, 8.027, 2.838], [-6.02, 4.013, 2.838], [-6.02, 8.027, 2.838], [2.007, 8.027, 2.838], [-2.007, 4.013, 2.838], [0.0, 4.013, 4.257], [0.0, 8.027, 4.257], [-4.013, 4.013, 4.257], [-4.013, 8.027, 4.257], [0.0, 0.0, 4.257], [0.016, 6.011, 5.716], [-0.068, 10.039, 5.639], [-3.95, 6.009, 5.685], [-3.995, 10.033, 5.708], [-0.011, 2.02, 5.64], [-2.063, 2.014, 6.976], [-6.01, 6.021, 7.001], [-2.003, 10.104, 7.158], [-1.956, 5.98, 7.187], [2.037, 6.002, 7.156], [-1.866, 8.053, 8.53], [-2.167, 3.868, 8.541], [1.986, 8.162, 8.523], [-5.775, 7.904, 8.529], [-6.268, 4.165, 8.541], [-4.226, 4.155, 9.838], [-3.713, 8.238, 10.084], [-0.014, 7.871, 10.13], [-0.108, 0.379, 10.167], [2.197, 6.073, 10.266], [-1.236, 2.811, 10.573], [1.111, 3.681, 10.722], [-2.902, 5.97, 11.072], [-0.771, 10.1, 11.168], [-3.136, 10.96, 12.51], [-0.518, 5.14, 12.522], [1.382, 8.878, 12.606], [-4.945, 7.258, 12.652], [-1.81, 8.058, 12.708], [0.28, 1.996, 12.734], [-3.736, 4.028, 12.79], [2.229, 6.083, 13.069], [-0.767, 10.026, 14.235], [-2.779, 6.092, 14.249], [-5.803, 5.036, 14.284], [-1.744, 3.036, 14.304], [0.211, 7.072, 14.325], [-3.776, 9.071, 14.349], [3.249, 8.079, 14.385], [1.189, 4.059, 14.394], [-3.777, 4.043, 15.98], [-2.754, 11.068, 15.992], [1.221, 9.088, 16.008], [-0.808, 5.054, 16.001], [-4.784, 7.036, 16.007], [-1.78, 8.059, 16.015], [0.233, 2.04, 16.044], [2.228, 6.056, 16.068], [-1.785, 3.051, 17.667], [3.24, 8.057, 17.669], [-5.775, 5.04, 17.657], [-0.769, 10.073, 17.66], [0.229, 7.058, 17.67], [1.23, 4.052, 17.671], [-3.783, 9.062, 17.66], [-2.786, 6.043, 17.662], [1.238, 9.066, 19.33], [2.241, 6.056, 19.338], [-2.78, 11.07, 19.321], [-1.778, 8.059, 19.322], [-0.773, 5.049, 19.327], [0.232, 2.042, 19.327], [-4.784, 7.057, 19.32], [-3.78, 4.045, 19.324], [-1.776, 3.041, 20.994], [3.241, 8.068, 20.983], [-5.788, 5.048, 20.976], [-0.772, 10.06, 20.988], [0.226, 7.062, 20.988], [1.231, 4.049, 20.976], [-3.778, 9.062, 20.974], [-2.777, 6.051, 20.986]]}}, {"contact_face": "(110)", "contact_strains_percent": [-1.2, -6.9], "area_angstrom2": 80.5, "formula": "Ge80Ir26Sc37", "electron_barrier_eV": 0.17, "hole_barrier_eV": 0.49, "interface_energy_J_per_m2": 0.51, "rough_electron_barriers_at_the_semiconductors_upper_and_lower_faces_from_the_field_in_its_middle_eV": [0.1, 0.24], "depth_of_the_deepest_atom_whose_bonding_differs_from_the_bulks_angstrom": 4.3, "k_mesh": [4, 4, 1], "largest_force_eV_per_angstrom": 0.064, "relaxation_settled": true, "thickest_mixed_layer_angstrom": 2.9, "contact_atoms": 63, "contact_atoms_over_3.6_angstrom_from_the_semiconductors": 25, "structure_from_the_learned_potential": {"lattice_angstrom": [[4.013, 8.027, 0.0], [-8.027, 4.013, 0.0], [1.074, -1.134, 35.362]], "species": ["Sc", "Sc", "Sc", "Sc", "Sc", "Ir", "Sc", "Ir", "Ir", "Ir", "Ir", "Ge", "Ge", "Ge", "Ge", "Ge", "Ir", "Sc", "Ir", "Sc", "Sc", "Sc", "Sc", "Ge", "Ge", "Ge", "Ge", "Ge", "Ge", "Ge", "Ge", "Ge", "Ge", "Ge", "Ge", "Ge", "Ge", "Ge", "Ge", "Ge", "Ge", "Ge", "Ge", "Ge", "Ge", "Ge", "Ge", "Ge", "Ge", "Ge", "Ge", "Ge", "Ge", "Ge", "Ge", "Ge", "Ge", "Ge", "Ge", "Ge", "Ge", "Ge", "Ge", "Ge", "Ge", "Ge", "Ge", "Ge", "Ge", "Ge", "Ge", "Ge", "Ge", "Ge", "Ge", "Ge", "Ge", "Ge", "Ge", "Ge", "Ge", "Ge", "Ge", "Ge", "Ge", "Ge", "Ge", "Ge", "Ge", "Ge", "Ge", "Ge", "Ge", "Sc", "Sc", "Sc", "Ge", "Sc", "Sc", "Sc", "Ir", "Ge", "Sc", "Sc", "Ge", "Ge", "Ge", "Ir", "Ir", "Ir", "Ir", "Ir", "Sc", "Ir", "Sc", "Sc", "Sc", "Sc", "Sc", "Sc", "Ir", "Sc", "Ir", "Sc", "Ir", "Sc", "Ir", "Sc", "Ir", "Sc", "Ir", "Sc", "Ir", "Sc", "Ir", "Sc", "Ir", "Sc", "Ir", "Sc", "Ir", "Sc", "Ir"], "cartesian_positions_angstrom": [[-3.661, 8.204, -14.59], [-0.966, 6.895, -14.599], [-0.354, 1.578, -14.582], [-3.014, 2.934, -14.583], [1.524, 5.482, -14.528], [1.293, 8.321, -14.675], [-5.734, 4.205, -14.322], [-5.978, 6.944, -14.438], [-1.34, 9.618, -14.579], [-4.132, 10.868, -14.5], [-3.328, 5.525, -14.154], [-0.838, 4.275, -13.397], [2.238, 7.46, -12.59], [-2.78, 9.934, -12.51], [-6.819, 5.976, -12.261], [-2.388, 7.065, -12.238], [-1.6, 2.12, -12.165], [-0.073, 8.967, -12.211], [0.176, 6.054, -11.849], [-5.181, 8.39, -11.898], [-3.375, 4.447, -11.661], [-3.752, 11.907, -10.846], [-0.094, 3.683, -10.489], [-5.427, 5.997, -10.129], [1.988, 6.19, -10.083], [-1.358, 10.051, -10.002], [-1.605, 6.159, -10.047], [-2.517, 2.0, -9.908], [-5.946, 8.06, -8.644], [-1.903, 8.098, -8.555], [-5.966, 4.049, -8.616], [-2.102, 4.086, -8.545], [1.928, 8.05, -8.48], [0.012, 3.958, -7.186], [-3.973, 8.064, -7.177], [4.02, 8.024, -7.165], [-4.045, 4.076, -7.06], [-0.016, 8.001, -7.011], [0.002, 10.049, -5.664], [-4.016, 6.092, -5.678], [-4.011, 10.043, -5.707], [0.003, 1.982, -5.705], [0.001, 5.953, -5.688], [2.007, 6.02, -4.257], [-2.007, 2.007, -4.257], [-2.007, 6.02, -4.257], [-2.007, 10.033, -4.257], [-6.02, 6.02, -4.257], [2.007, 8.027, -2.838], [-2.007, 4.013, -2.838], [-2.007, 8.027, -2.838], [-6.02, 4.013, -2.838], [-6.02, 8.027, -2.838], [-4.013, 8.027, -1.419], [0.0, 0.0, -1.419], [0.0, 4.013, -1.419], [0.0, 8.027, -1.419], [-4.013, 4.013, -1.419], [-4.013, 10.033, 0.0], [0.0, 2.007, 0.0], [0.0, 6.02, 0.0], [0.0, 10.033, 0.0], [-4.013, 6.02, 0.0], [-2.007, 6.02, 1.419], [-2.007, 10.033, 1.419], [-6.02, 6.02, 1.419], [2.007, 6.02, 1.419], [-2.007, 2.007, 1.419], [-2.007, 8.027, 2.838], [-6.02, 4.013, 2.838], [-6.02, 8.027, 2.838], [2.007, 8.027, 2.838], [-2.007, 4.013, 2.838], [0.0, 4.013, 4.257], [0.0, 8.027, 4.257], [-4.013, 4.013, 4.257], [-4.013, 8.027, 4.257], [0.0, 0.0, 4.257], [-0.021, 6.008, 5.659], [0.094, 10.034, 5.681], [-4.056, 6.018, 5.692], [-3.993, 10.028, 5.686], [-0.077, 2.023, 5.708], [-1.9, 10.057, 7.085], [-2.016, 5.914, 7.113], [-6.114, 6.024, 7.127], [1.971, 5.939, 7.078], [-2.015, 2.08, 7.26], [-1.996, 8.005, 8.575], [-5.968, 4.015, 8.641], [2.09, 8.01, 8.569], [1.886, 4.023, 8.711], [-2.469, 3.912, 8.923], [-4.103, 6.112, 9.024], [-3.926, 10.051, 9.006], [-0.18, 5.778, 9.224], [0.136, 8.433, 10.119], [-7.044, 4.819, 11.125], [-4.563, 3.045, 11.061], [-1.812, 2.035, 11.233], [-2.338, 4.672, 11.334], [2.66, 7.276, 11.138], [-2.204, 7.411, 11.373], [-5.524, 8.531, 11.427], [-2.997, 10.003, 11.535], [-4.615, 5.986, 11.644], [-0.033, 5.449, 11.846], [-5.978, 3.787, 13.382], [-0.59, 1.088, 13.464], [-3.28, 2.45, 13.507], [-3.949, 7.789, 13.703], [-1.289, 6.471, 13.77], [1.01, 7.798, 13.461], [1.372, 5.082, 13.874], [-0.946, 3.696, 13.828], [-6.285, 6.426, 13.901], [-1.618, 9.199, 13.837], [-3.599, 5.058, 13.945], [-4.336, 10.469, 13.872], [-1.962, 1.737, 15.983], [0.379, 3.082, 16.232], [0.034, 5.766, 16.127], [2.37, 7.109, 16.041], [-4.628, 3.092, 16.121], [-2.281, 4.406, 16.253], [-2.643, 7.098, 16.173], [-0.283, 8.439, 16.006], [-7.302, 4.426, 16.059], [-4.978, 5.743, 16.277], [-5.292, 8.418, 16.18], [-2.959, 9.776, 16.138], [1.042, 7.807, 18.344], [-0.633, 1.076, 18.397], [-0.938, 3.737, 18.594], [1.391, 5.119, 18.476], [-1.631, 9.118, 18.467], [-3.301, 2.422, 18.469], [-3.622, 5.048, 18.606], [-1.281, 6.425, 18.491], [-4.298, 10.444, 18.447], [-5.966, 3.746, 18.516], [-6.334, 6.419, 18.563], [-3.985, 7.741, 18.544]]}, "structure_relaxed_in_r2scan": {"lattice_angstrom": [[4.013, 8.027, 0.0], [-8.027, 4.013, 0.0], [1.093, -1.133, 35.352]], "species": ["Sc", "Sc", "Sc", "Sc", "Sc", "Ir", "Sc", "Ir", "Ir", "Ir", "Ir", "Ge", "Ge", "Ge", "Ge", "Ge", "Ir", "Sc", "Ir", "Sc", "Sc", "Sc", "Sc", "Ge", "Ge", "Ge", "Ge", "Ge", "Ge", "Ge", "Ge", "Ge", "Ge", "Ge", "Ge", "Ge", "Ge", "Ge", "Ge", "Ge", "Ge", "Ge", "Ge", "Ge", "Ge", "Ge", "Ge", "Ge", "Ge", "Ge", "Ge", "Ge", "Ge", "Ge", "Ge", "Ge", "Ge", "Ge", "Ge", "Ge", "Ge", "Ge", "Ge", "Ge", "Ge", "Ge", "Ge", "Ge", "Ge", "Ge", "Ge", "Ge", "Ge", "Ge", "Ge", "Ge", "Ge", "Ge", "Ge", "Ge", "Ge", "Ge", "Ge", "Ge", "Ge", "Ge", "Ge", "Ge", "Ge", "Ge", "Ge", "Ge", "Ge", "Sc", "Sc", "Sc", "Ge", "Sc", "Sc", "Sc", "Ir", "Ge", "Sc", "Sc", "Ge", "Ge", "Ge", "Ir", "Ir", "Ir", "Ir", "Ir", "Sc", "Ir", "Sc", "Sc", "Sc", "Sc", "Sc", "Sc", "Ir", "Sc", "Ir", "Sc", "Ir", "Sc", "Ir", "Sc", "Ir", "Sc", "Ir", "Sc", "Ir", "Sc", "Ir", "Sc", "Ir", "Sc", "Ir", "Sc", "Ir", "Sc", "Ir"], "cartesian_positions_angstrom": [[-3.674, 8.23, -14.586], [-0.976, 6.901, -14.591], [-0.376, 1.594, -14.569], [-3.034, 2.914, -14.599], [1.512, 5.496, -14.547], [1.256, 8.312, -14.69], [-5.732, 4.24, -14.336], [-5.974, 6.963, -14.417], [-1.366, 9.632, -14.583], [-4.152, 10.9, -14.538], [-3.315, 5.523, -14.143], [-0.909, 4.314, -13.347], [2.233, 7.491, -12.604], [-2.821, 10.088, -12.543], [-6.854, 6.042, -12.227], [-2.46, 7.077, -12.219], [-1.638, 2.187, -12.146], [-0.11, 8.958, -12.249], [0.171, 6.06, -11.797], [-5.206, 8.417, -11.901], [-3.433, 4.429, -11.671], [-3.812, 11.937, -10.839], [-0.129, 3.713, -10.472], [-5.468, 5.97, -10.096], [1.985, 6.173, -10.058], [-1.308, 10.038, -9.982], [-1.647, 6.166, -10.065], [-2.556, 1.981, -9.879], [-5.93, 8.057, -8.626], [-1.906, 8.086, -8.547], [-5.968, 4.013, -8.584], [-2.123, 4.064, -8.524], [1.947, 8.042, -8.46], [0.015, 3.971, -7.172], [-3.958, 8.05, -7.147], [4.017, 8.012, -7.13], [-4.058, 4.063, -7.032], [-0.012, 7.988, -7.013], [0.003, 10.031, -5.661], [-4.015, 6.078, -5.665], [-4.01, 10.033, -5.689], [0.004, 1.99, -5.699], [0.004, 5.96, -5.676], [2.007, 6.02, -4.257], [-2.007, 2.007, -4.257], [-2.007, 6.02, -4.257], [-2.007, 10.033, -4.257], [-6.02, 6.02, -4.257], [2.007, 8.027, -2.838], [-2.007, 4.013, -2.838], [-2.007, 8.027, -2.838], [-6.02, 4.013, -2.838], [-6.02, 8.027, -2.838], [-4.013, 8.027, -1.419], [0.0, 0.0, -1.419], [0.0, 4.013, -1.419], [0.0, 8.027, -1.419], [-4.013, 4.013, -1.419], [-4.013, 10.033, 0.0], [0.0, 2.007, 0.0], [0.0, 6.02, 0.0], [0.0, 10.033, 0.0], [-4.013, 6.02, 0.0], [-2.007, 6.02, 1.419], [-2.007, 10.033, 1.419], [-6.02, 6.02, 1.419], [2.007, 6.02, 1.419], [-2.007, 2.007, 1.419], [-2.007, 8.027, 2.838], [-6.02, 4.013, 2.838], [-6.02, 8.027, 2.838], [2.007, 8.027, 2.838], [-2.007, 4.013, 2.838], [0.0, 4.013, 4.257], [0.0, 8.027, 4.257], [-4.013, 4.013, 4.257], [-4.013, 8.027, 4.257], [0.0, 0.0, 4.257], [-0.008, 6.012, 5.629], [0.098, 10.033, 5.69], [-4.045, 6.016, 5.685], [-3.943, 10.03, 5.673], [-0.068, 2.022, 5.696], [-1.88, 10.048, 7.112], [-1.985, 5.901, 7.085], [-6.112, 6.016, 7.106], [2.001, 5.927, 7.027], [-1.995, 2.102, 7.263], [-1.996, 7.981, 8.542], [-6.071, 4.027, 8.644], [2.055, 8.023, 8.554], [1.902, 4.002, 8.665], [-2.371, 3.964, 8.907], [-4.099, 6.093, 9.022], [-3.98, 10.016, 9.009], [-0.085, 5.822, 9.223], [0.115, 8.469, 10.16], [-7.117, 4.759, 11.141], [-4.587, 3.063, 11.043], [-1.85, 1.987, 11.372], [-2.362, 4.634, 11.354], [2.455, 7.206, 10.996], [-2.232, 7.407, 11.372], [-5.543, 8.491, 11.404], [-3.012, 9.974, 11.457], [-4.626, 5.991, 11.608], [-0.067, 5.429, 11.825], [-6.014, 3.739, 13.272], [-0.608, 1.096, 13.573], [-3.301, 2.446, 13.574], [-3.956, 7.756, 13.744], [-1.306, 6.451, 13.779], [1.004, 7.802, 13.505], [1.38, 5.082, 13.819], [-0.953, 3.709, 13.828], [-6.304, 6.403, 13.878], [-1.641, 9.182, 13.814], [-3.632, 5.058, 13.936], [-4.333, 10.469, 13.826], [-1.97, 1.748, 16.02], [0.37, 3.082, 16.208], [0.03, 5.761, 16.115], [2.364, 7.107, 16.023], [-4.653, 3.093, 16.119], [-2.293, 4.413, 16.217], [-2.651, 7.094, 16.181], [-0.297, 8.437, 16.009], [-7.31, 4.417, 16.08], [-4.984, 5.752, 16.259], [-5.31, 8.419, 16.162], [-2.975, 9.767, 16.111], [1.033, 7.806, 18.326], [-0.639, 1.081, 18.422], [-0.943, 3.748, 18.575], [1.377, 5.116, 18.467], [-1.64, 9.127, 18.447], [-3.313, 2.429, 18.471], [-3.632, 5.064, 18.57], [-1.282, 6.436, 18.489], [-4.31, 10.448, 18.407], [-5.978, 3.754, 18.518], [-6.343, 6.424, 18.552], [-3.993, 7.752, 18.544]]}}], "notes_on_the_results": {"notes": ["at electron barriers under 0.28 eV the Fermi level is inside r²SCAN's own conduction band, whose electrons may hold the barrier up", "in all of its cells the two crystals have mixed, so the interface isn't abrupt: the barrier there is that of the mixed layer found, and not of the contact's own crystal and face, and the interface energy includes the heat of that reaction, as far as this thin cell and short search let it go", "the search could add or remove atoms at the chemical potentials given, as if from a reservoir, and the interface energy includes what that gained; had the two crystals been their only source, with pure elements left over, the same cells would give 1.76 J/m², or less if those elements reacted in turn"]}, "run_times": ["structure search with the learned potential PET-MAD, 3 runs (143 to 165 atoms): 712 to 1,014 s each on 16 vCPUs (AMD EPYC).", "r²SCAN relaxation in our DFT code, 2 runs (143 to 160 atoms): 228 to 254 s each on 16 vCPUs (AMD EPYC).", "r²SCAN single point in our DFT code (160 atoms): 638 s on 60 vCPUs (Intel Xeon).", "r²SCAN single point in our DFT code (143 atoms): 141 s on 60 vCPUs (Intel Xeon)."]}